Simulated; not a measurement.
{"series": "Mo(CH3)Cl*, on the clean faces of conductors", "what_changes": "the face", "about": "These values are gathered from the members' own records, and the series may have further members that aren't given here. A pair of members is compared in the methods that have both. The methods disagree on it if two put it in opposite orders, each by more than any stated margin, and it's otherwise too close to tell if one is within that margin. Signs are counted likewise. A percentage is null where the mean size is within the margin. Agreement between methods doesn't show that they're right.", "quantities": [{"quantity": "the energy of Mo(solid) + CH4(g) + HCl(g) → Mo(CH3)Cl* + H2(g), in eV", "methods_and_checks": ["Plane-wave PAW DFT. rev-vdW-DF2 made the structures and vibrations, from starts that learned potentials proposed, and r²SCAN+rVV10, optB88-vdW and RPBE are single points on those structures. optB88-vdW is close kin to rev-vdW-DF2, so their agreement shows little, and RPBE has no dispersion, so it binds large fragments too weakly. A star marks what is adsorbed. Each fragment is alone in its cell on a clean face, where a film that grows is crowded and rough. Energies are electronic, with no zero-point energy unless they say so. Against 9 binding energies of H, O and small molecules on Ru, Rh and Ir, derived from measurements, the mean absolute error was 0.33 eV (29% of the mean size) in rev-vdW-DF2, 0.49 (43%) in r²SCAN+rVV10, 0.33 (29%) in optB88-vdW and 0.29 (25%) in RPBE. In rev-vdW-DF2, all of them were too strong. RPBE's error is mostly that of NH₃ and two alkanes, which it binds too weakly or not at all. In rev-vdW-DF2, 7 differences between them of over 0.2 eV (0.61 on average) were 25% off, and 100% had the right sign. So rev-vdW-DF2 missed our pass mark (0.2 eV and 25%, with differences under 50% off and 85% right in sign). Trends between faces are barely tested. No measured case had a halogen, a precursor or a large ligand, or was on Mo or a compound. In all 26 whole reactions that were checked against tabulated enthalpies (of metal halides, carbonyls and RuO₄), all four methods put the way from the gaseous precursor to the film too far uphill, by a mean 1.6 to 1.9 eV a molecule (47% to 57% of the mean size). Their spread doesn't show this error, and how it's shared among the steps is unknown."], "members": [{"member": "Mo(110)", "rev-vdW-DF2": -1.04, "r²SCAN+rVV10": -1.17, "optB88-vdW": -1.15, "RPBE": -0.29}, {"member": "Mo(321)", "rev-vdW-DF2": -1.8, "r²SCAN+rVV10": -1.99, "optB88-vdW": -1.83, "RPBE": -0.89}], "agreement": {"margin": 0.05, "all methods but RPBE": {"on_each_member's_sign": {"agree": 2, "disagree": 0}, "on_each_pair's_order": {"agree": 1, "disagree": 0}}, "all methods": {"on_each_member's_sign": {"agree": 2, "disagree": 0}, "on_each_pair's_order": {"agree": 1, "disagree": 0}}, "r²SCAN+rVV10 against rev-vdW-DF2": {"on_each_member's_sign": {"agree": 2, "disagree": 0}, "on_each_pair's_order": {"agree": 1, "disagree": 0}, "mean_difference": -0.16, "mean_absolute_difference_as_percent_of_the_mean_size": 11.3, "mean_absolute_difference_in_changes_between_members_as_percent_of_their_mean_size": 7.9}, "optB88-vdW against rev-vdW-DF2": {"on_each_member's_sign": {"agree": 2, "disagree": 0}, "on_each_pair's_order": {"agree": 1, "disagree": 0}, "mean_difference": -0.07, "mean_absolute_difference_as_percent_of_the_mean_size": 4.9, "mean_absolute_difference_in_changes_between_members_as_percent_of_their_mean_size": 10.5}, "RPBE against rev-vdW-DF2": {"on_each_member's_sign": {"agree": 2, "disagree": 0}, "on_each_pair's_order": {"agree": 1, "disagree": 0}, "mean_difference": 0.83, "mean_absolute_difference_as_percent_of_the_mean_size": 58.5, "mean_absolute_difference_in_changes_between_members_as_percent_of_their_mean_size": 21.1}}}]}